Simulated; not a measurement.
{"subject": "Si₃Ge with V on 6.25% of the Ge sites (7.5×10²⁰ cm⁻³)", "series": ["Dopants on 6.25% of the Ge sites of Si₃Ge (7.5×10²⁰ cm⁻³)", "V on Ge in Si₃Ge"], "host": {"name": "Si₃Ge", "space_group": "P-4m2", "conventional_vectors_ang": {"a": [0.0, -3.886, 0.0], "b": [3.886, 0.0, 0.0], "c": [0.0, 0.0, 5.493]}, "about": "Its lattice was relaxed beforehand in our DFT code, with r²SCAN. It's an ordered model of an alloy whose real crystals are usually disordered.", "conduction_edge_at": "M", "valence_edge_at": "Γ"}, "cell": {"about": "One neutral dopant in a periodic cell with the undoped lattice, so the dopants form an ordered array, all of them substitutional, with no pairs, clusters or compensating defects. It doesn't show whether so much can be dissolved, or how much of it would be active in a real sample. In particular, one neutral dopant can't form a negative DX centre by taking another's electron.", "formula": "Ge15Si48V", "nearest_dopants_apart_ang": 11.0, "vectors_ang": [[0.0, 0.0, -10.985], [7.771, 7.771, 5.493], [7.771, -7.771, -5.493]]}, "structure": {"method": "r²SCAN in VASP 6.6.1 (our patched build), on a k-mesh of 3×3×3, through Γ, with our own optimiser. PBEsol first relaxed 6 starts with no symmetry in a cell of 64 atoms: the dopant on its site, with its neighbours moved out or in, with a bond broken in either of two ways, and shaken. r²SCAN then relaxed the lowest few there, each with the symmetry that it nearly had, and the best once more with no symmetry and a bond stretched. A form with less symmetry is taken only if it's lower by about 0.03 eV. In r²SCAN, a dopant whose valence differs from the replaced atom's began with a moment, and unless one is given lost it, or was lower without it. A hybrid's own relaxation, which wasn't run, might trap a carrier that this leaves free.", "site": "Ge site, beside 4 Si", "point_group": "-42m", "keeps_the_site's_symmetry": true, "dopant's_move_ang": 0.0, "bonds_ang": ["Si 2.437", "Si 2.437", "Si 2.437", "Si 2.437"], "moment_bohr_magnetons": 1.07, "the_replaced_atom's_bonds_ang": ["Si 2.396", "Si 2.396", "Si 2.396", "Si 2.396"], "atoms_near_the_dopant_ang": ["V 0.000 0.000 0.000", "Si 0.000 1.952 1.460", "Si 1.952 0.000 -1.460", "Si -1.952 0.000 -1.460", "Si 0.000 -1.952 1.460", "Ge 3.869 0.000 0.007", "Ge -3.869 0.000 0.007", "Ge 0.000 3.869 -0.007", "Ge 0.000 -3.869 -0.007", "Si 1.953 1.951 2.775", "Si -1.953 1.951 2.775", "Si -1.951 -1.953 -2.775", "Si 1.951 -1.953 -2.775", "Si 1.951 1.953 -2.775", "Si -1.951 1.953 -2.775", "Si -1.953 -1.951 2.775", "Si 1.953 -1.951 2.775"]}, "lattice_strain": {"method": "r²SCAN in VASP 6.6.1 (our patched build): the doped cell's stress, less the undoped cell's and corrected for the plane waves' cutoff and the forces left on its atoms, over the host's stiffness. This is the strain that would free the cell, to first order, averaged over the dopant's orientations. It includes the free carriers' own effect. The bands below are at the undoped lattice, and the gap's further change is the undoped host's under this strain, in r²SCAN.", "known_error": "Against measured lattices, for 17 dopants in Si, Ge, diamond, GaAs, GaSb and two oxides, the median error in the strain over the dopants' density was 0.25 Å³, or 9%, with every sign right, which passed our check. In those oxides, Nb's in SrTiO₃ was 1% too large, and Sn's in In₂O₃ 37% too small. It has no layered host.", "mean_linear_strain_percent": 0.088, "by_axis_percent": {"across c": -0.081, "along c": 0.425}, "linear_strain_over_the_dopants'_density_ang3": 1.17, "gap's_further_change_eV": -0.023}, "bands": {"method": "Each method is a self-consistent run in VASP 6.6.1 (our patched build) on the structure above, with a Gaussian smearing of 0.08 eV and no spin–orbit coupling. Our own script unfolds its orbitals by projecting them on the host's Bloch states. A doped cell's band edge is where most of the weight of the host's edge state has gone, so the dopant's own states may lie in the gap beyond it. Where the dopant splits degenerate states, an edge or valley is the mean of those that fold onto one k-point of the cell. Changes are from the same cell with no dopant, and an edge's own shift is against the mean potential at the cores of the host's atoms beyond the dopant's neighbours. A share on an atom is that of the weight within all the atoms' spheres. Carriers count as free where over half of their orbital (or 35%, if that gives a whole number of them) lies on the host's few states nearest the edge, or nearly all on its nearest dozen, and the edge itself holds some. Two filled orbitals that share one such state evenly count as one. The plane waves reach 330 eV, with the PAW files Ge_GW, Si_GW and V_sv. Levels are from the doped cell's valence edge, and their ranges are over the k-points that were run. The dopant's own are the states with over a quarter of their weight on it, within the energies that were looked at. For these levels, an edge that isn't well defined is taken as the undoped cell's, aligned by the potential at the cores, or, in a cell with no free carriers or partly filled band, as its lowest empty level, if that is higher.", "known_error": "Which of a dopant's carriers are bound, and its own levels, weren't checked against measurements, and one dopant in a cell can't be a mixture of charge states. Mo on 6.25% of In₂O₃'s In sites has no free electrons here in HSE06, though measured Mo-doped films have 2 to 5×10²⁰ cm⁻³. In our tests on F in ZnO and Al in Si, a cutoff of 620 eV with finer grids moved the meta-GGAs' change of gap, Fermi level and mass by at most 1%. For Al in 54 atoms of Si, a finer k-mesh moved HSE06's by 3%, 1% and under 1%. The array's shape matters. For 147 dopants in two shapes of cell, scaled to one concentration, r²SCAN's change of gap differed by a median of 0.012 eV (28% of it), and for one in ten by over 0.04 eV, or more than its own size. ", "HSE06, a screened hybrid": {"k_mesh": "2×2×2, shifted off Γ", "spin": "It was started with a moment, and the array's moments are all parallel. An edge's level is the two spins' mean.", "outcome": "It gives no free carriers.", "moment_bohr_magnetons": {"cell": 1.0, "in_the_dopant's_sphere": 1.49, "in_its_neighbours'": -0.2}, "undoped_gap_eV": 0.908, "conduction_edge": {"note": "It isn't well defined, since the dopant spreads its weight over levels that lie well apart.", "split_in_the_minority_spin_between": [{"shift_eV": -0.084, "weight_percent": 53}, {"shift_eV": 0.282, "weight_percent": 35}]}, "valence_edge": {"shift_eV": -0.173, "weight_kept_percent": 79, "on_the_dopant_percent": 9.8, "split_in_the_majority_spin_between": [{"shift_eV": -0.242, "weight_percent": 79}, {"shift_eV": 1.319, "weight_percent": 11}], "minority_spin_over_majority_eV": 0.139}, "gap_between_the_cell's_filled_and_empty_bands_at_the_k_points_run_eV": 0.633, "next_valleys": [{"band": "conduction", "at": "0.33 of the way from Γ to Z", "from_the_edge_when_undoped_eV": 0.179, "change_eV": null}], "impurity_bands_in_the_gap": [{"spin": "majority", "range_at_its_few_k_points_eV": [0.76, 1.17], "on_the_dopant_percent": 74, "on_its_neighbours_percent": 3, "can_hold_electrons": 1}], "dopant's_own_levels": [{"shell": "d", "lies": "in the conduction band", "spin": "minority", "mean_eV": 1.28, "range_eV": [1.19, 1.32], "filled_percent": 0, "on_the_dopant_percent": 39}, {"shell": "d", "lies": "in the conduction band", "spin": "majority", "mean_eV": 1.36, "range_eV": [0.91, 1.87], "filled_percent": 0, "on_the_dopant_percent": 55}, {"shell": "d", "lies": "in the conduction band", "spin": "minority", "mean_eV": 1.98, "range_eV": [1.62, 2.21], "filled_percent": 0, "on_the_dopant_percent": 43}, {"shell": "d", "lies": "in the conduction band", "spin": "minority", "mean_eV": 2.5, "range_eV": [2.47, 2.57], "filled_percent": 0, "on_the_dopant_percent": 44}, {"shell": "d", "lies": "in the conduction band", "spin": "minority", "mean_eV": 3.02, "range_eV": [2.96, 3.09], "filled_percent": 0, "on_the_dopant_percent": 31}], "energies_looked_at_eV": [-1.0, 3.8], "notes": ["Its k-mesh is too coarse to give a wide band's mean level or filling, and may part one such band into several entries."]}, "r²SCAN, a meta-GGA": {"k_mesh": "6×6×6, shifted off Γ", "spin": "It was started with a moment, and the array's moments are all parallel. An edge's level is the two spins' mean.", "outcome": "It gives no free carriers.", "moment_bohr_magnetons": {"cell": 1.04, "in_the_dopant's_sphere": 1.23, "in_its_neighbours'": -0.13}, "undoped_gap_eV": 0.553, "conduction_edge": {"note": "It isn't well defined, since the dopant spreads its weight over levels that lie well apart.", "split_in_the_minority_spin_between": [{"shift_eV": -0.186, "weight_percent": 38}, {"shift_eV": 0.264, "weight_percent": 50}]}, "valence_edge": {"shift_eV": -0.18, "weight_kept_percent": 78, "on_the_dopant_percent": 14.0, "split_in_the_majority_spin_between": [{"shift_eV": -0.235, "weight_percent": 78}, {"shift_eV": 1.02, "weight_percent": 9}, {"shift_eV": 1.22, "weight_percent": 9}], "minority_spin_over_majority_eV": 0.109}, "gap_between_the_cell's_filled_and_empty_bands_at_the_k_points_run_eV": -0.019, "next_valleys": [{"band": "conduction", "at": "0.33 of the way from Γ to Z", "from_the_edge_when_undoped_eV": 0.189, "change_eV": null}], "impurity_bands_in_the_gap": [{"spin": "majority", "mean_eV": 0.26, "range_eV": [0.08, 0.37], "filled_percent": 2, "on_the_dopant_percent": 81, "on_its_neighbours_percent": 2, "can_hold_electrons": 1}], "dopant's_own_levels": [{"shell": "d", "lies": "in the valence band", "spin": "majority", "mean_eV": -0.61, "range_eV": [-1.32, -0.22], "filled_percent": 100, "on_the_dopant_percent": 52}, {"shell": "d", "lies": "in the gap", "spin": "majority", "mean_eV": 0.26, "range_eV": [0.11, 0.37], "filled_percent": 2, "on_the_dopant_percent": 81}, {"shell": "d", "lies": "in the conduction band", "spin": "majority", "mean_eV": 1.22, "range_eV": [0.99, 1.69], "filled_percent": 0, "on_the_dopant_percent": 46}, {"shell": "d", "lies": "in the conduction band", "spin": "minority", "mean_eV": 1.44, "range_eV": [0.6, 2.55], "filled_percent": 0, "on_the_dopant_percent": 48}], "energies_looked_at_eV": [-1.1, 3.3], "notes": ["The cell's own gap is negative, as its filled and empty bands overlap."]}, "TASK, a meta-GGA made for band gaps": {"k_mesh": "6×6×6, shifted off Γ", "spin": "It was started with a moment, and the array's moments are all parallel. An edge's level is the two spins' mean.", "outcome": "It gives no free carriers.", "moment_bohr_magnetons": {"cell": 1.13, "in_the_dopant's_sphere": 1.59, "in_its_neighbours'": -0.24}, "undoped_gap_eV": 0.757, "conduction_edge": {"shift_eV": 0.071, "weight_kept_percent": 53, "on_the_dopant_percent": 25.0, "split_in_the_minority_spin_between": [{"shift_eV": -0.07, "weight_percent": 53}, {"shift_eV": 0.33, "weight_percent": 35}], "minority_spin_over_majority_eV": -0.281}, "valence_edge": {"note": "It isn't well defined, since the dopant spreads its weight over levels that lie well apart.", "split_in_the_majority_spin_between": [{"shift_eV": -0.259, "weight_percent": 77}, {"shift_eV": 1.242, "weight_percent": 17}]}, "gap_between_the_cell's_filled_and_empty_bands_at_the_k_points_run_eV": -0.134, "next_valleys": [{"band": "conduction", "at": "0.33 of the way from Γ to Z", "from_the_edge_when_undoped_eV": 0.254, "change_eV": null}], "dopant's_own_levels": [{"shell": "d", "lies": "in the valence band", "spin": "majority", "mean_eV": -0.87, "range_eV": [-1.69, -0.48], "filled_percent": 100, "on_the_dopant_percent": 50}, {"shell": "d", "lies": "in the valence band", "spin": "majority", "mean_eV": 0.0, "range_eV": [-0.14, 0.1], "filled_percent": 7, "on_the_dopant_percent": 82}, {"shell": "d", "lies": "in the conduction band", "spin": "majority", "mean_eV": 1.11, "range_eV": [0.94, 1.64], "filled_percent": 0, "on_the_dopant_percent": 52}, {"shell": "d", "lies": "in the conduction band", "spin": "minority", "mean_eV": 1.76, "range_eV": [0.74, 2.81], "filled_percent": 0, "on_the_dopant_percent": 42}], "energies_looked_at_eV": [-1.3, 3.4], "notes": ["The cell's own gap is negative, as its filled and empty bands overlap."]}, "LAK, a meta-GGA made for gaps and bonding": {"k_mesh": "6×6×6, shifted off Γ", "spin": "It was started with a moment, and the array's moments are all parallel. An edge's level is the two spins' mean.", "outcome": "It gives no free carriers.", "moment_bohr_magnetons": {"cell": 1.0, "in_the_dopant's_sphere": 1.19, "in_its_neighbours'": -0.13}, "undoped_gap_eV": 0.929, "conduction_edge": {"note": "It isn't well defined, since the dopant spreads its weight over levels that lie well apart.", "split_in_the_minority_spin_between": [{"shift_eV": -0.276, "weight_percent": 30}, {"shift_eV": 0.23, "weight_percent": 58}]}, "valence_edge": {"shift_eV": -0.169, "weight_kept_percent": 80, "on_the_dopant_percent": 12.0, "split_in_the_majority_spin_between": [{"shift_eV": -0.22, "weight_percent": 80}, {"shift_eV": 1.257, "weight_percent": 14}], "minority_spin_over_majority_eV": 0.102}, "gap_between_the_cell's_filled_and_empty_bands_at_the_k_points_run_eV": 0.294, "next_valleys": [{"band": "conduction", "at": "0.33 of the way from Γ to Z", "from_the_edge_when_undoped_eV": 0.156, "change_eV": null}], "impurity_bands_in_the_gap": [{"spin": "majority", "mean_eV": 0.54, "range_eV": [0.39, 0.63], "filled_percent": 0, "on_the_dopant_percent": 83, "on_its_neighbours_percent": 3, "can_hold_electrons": 1}], "dopant's_own_levels": [{"shell": "d", "lies": "in the valence band", "spin": "majority", "mean_eV": -0.63, "range_eV": [-1.33, -0.2], "filled_percent": 100, "on_the_dopant_percent": 53}, {"shell": "d", "lies": "in the gap", "spin": "majority", "mean_eV": 0.54, "range_eV": [0.4, 0.63], "filled_percent": 0, "on_the_dopant_percent": 83}, {"shell": "d", "lies": "in the conduction band", "spin": "majority", "mean_eV": 1.43, "range_eV": [1.19, 1.96], "filled_percent": 0, "on_the_dopant_percent": 50}, {"shell": "d", "lies": "in the conduction band", "spin": "minority", "mean_eV": 1.66, "range_eV": [0.86, 2.73], "filled_percent": 0, "on_the_dopant_percent": 53}], "energies_looked_at_eV": [-1.1, 3.5]}, "agreement": "The methods agree on the number of free carriers."}, "run_times": ["PBEsol relaxation of a doped cell in VASP, 6 runs (64 atoms): 518 to 859 s each on 8 vCPUs (AMD EPYC, Intel Xeon).", "r²SCAN relaxation of a doped cell in VASP, 2 runs (64 atoms): 836 to 3,925 s each on 16 vCPUs (Intel Xeon).", "r²SCAN relaxation of a doped cell in VASP, 2 runs (64 atoms): 1,763 to 2,123 s each on 32 vCPUs (AMD EPYC, Intel Xeon).", "r²SCAN stress of the doped cell in VASP (64 atoms): 2,694 s on 32 vCPUs (Intel Xeon).", "r²SCAN stress of the undoped cell in VASP (64 atoms): 1,461 s on 32 vCPUs (AMD EPYC).", "r²SCAN bands of the doped cell in VASP (64 atoms): 937 s on 32 vCPUs (Intel Xeon).", "r²SCAN bands of the undoped cell in VASP (64 atoms): 530 s on 32 vCPUs (Intel Xeon).", "TASK bands of the doped cell in VASP (64 atoms): 1,081 s on 32 vCPUs (Intel Xeon).", "TASK bands of the undoped cell in VASP (64 atoms): 717 s on 32 vCPUs (Intel Xeon).", "LAK bands of the doped cell in VASP (64 atoms): 1,545 s on 32 vCPUs (AMD EPYC).", "LAK bands of the undoped cell in VASP (64 atoms): 839 s on 32 vCPUs (Intel Xeon).", "HSE06 bands of the doped cell in VASP (64 atoms): 4,472 s on 32 vCPUs (Intel Xeon).", "HSE06 bands of the undoped cell in VASP (64 atoms): 1,950 s on 32 vCPUs (AMD EPYC)."]}